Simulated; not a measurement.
{"material": "amorphous Nb₀.₆Si₀.₄O₂.₃ on GaN", "family": "amorphous insulators on GaN and silicon carbide", "design": {"channel": "GaN", "host": "Nb", "guest": "Si", "share": 0.4, "nitrogen": 0}, "what": "one periodic stack of amorphous Nb₀.₆Si₀.₄O₂.₃ and GaN(0001), with two interfaces", "formula": "Ga120Nb20H18N120O85Si13", "method": "Quenched from the melt with the learned potential PET-MAD, and partly relaxed in r²SCAN with the channel's inner planes held. The barriers use this stack's line-up, HSE06 edges for the channel, and dielectric-dependent PBE0 edges for the vibrating glass. The channel is two mirrored halves, whose backs are capped with hydrogen and face each other across a gap.", "check_against_measurements": {"summary": "Barriers for holes were compared with 18 photoemission values from three groups, mostly of simple oxides on GaN. A change of insulator within one group's values was 0.63 eV off, against 1.03 eV for predicting no change, but among the metal oxides alone it was hardly better than predicting no change. Barriers for electrons failed the same check (1.6 eV off, no better than no change), and oxynitrides, the interface's own dipole and the other properties are unchecked.", "properties": {"barrier for holes": {"bar": "missed, with an error in a change of 0.63 eV, where 0.5 was allowed and predicting no change gives 1.03", "least_change_taken_as_resolved": "0.65 eV"}}, "failed": {"barrier for electrons": "an error in a change of 1.63 eV, against a bar of 0.50 and 1.60 for predicting no change"}}, "known_limit": "Against 12 measured cases on GaN and SiC, ten of this method's conduction edges were within about 0.8 eV, as often high as low. MgO's was about 3 eV too low, and that of an oxide of Al and Ti 1.5 eV too high. So a change in the barrier for electrons between insulators was no better than predicting none.", "caveats": ["By our own rule, a cell is partly crystallised if its cations' strongest Bragg peak is over half a perfect crystal's. Glassy ones have 0.15 to 0.4 of it, and some lie between.", "The hybrid's gaps of these glasses can miss those of real films by about 2 eV either way. Silica's is 9.9 eV against a measured 8.9 (Afanas'ev and Stesmans, 2000), and MgO's barriers on GaN are 2.3 eV for holes and 0.1 for electrons, against a measured 1.2 and 2.8 (Supardan and colleagues, 2019)."], "quench_ps": 13.8, "partly_crystallised": false, "strongest_bragg_peak_of_the_cations": 0.221, "barriers_ev": {"electrons": 0.652, "holes": 2.33}, "r2scan_gap_at_one_k_point_ev": 1.95, "largest_force_left_ev_angstrom": 0.099, "structure_from_learned_potential": {"lattice_angstrom": [[9.567, 5.524, 0.0], [-9.567, 5.524, 0.0], [0.0, 0.0, 50.869]], "sites_fractional": [["Ga", 0.999, 0.5017, 0.549], ["Ga", 0.1665, 0.8387, 0.5534], ["Ga", 0.0002, 0.0048, 0.5517], ["Ga", 0.1668, 0.3374, 0.5511], ["Ga", 0.3405, 0.6834, 0.5515], ["Ga", 0.3351, 0.1704, 0.5511], ["Ga", 0.5026, 0.5038, 0.5525], ["Ga", 0.6701, 0.8366, 0.5493], ["Ga", 0.4956, 0.0009, 0.5549], ["Ga", 0.6681, 0.3343, 0.5496], ["Ga", 0.8333, 0.6674, 0.5493], ["Ga", 0.8335, 0.1684, 0.5523], ["N", 0.1672, 0.6725, 0.5396], ["N", 0.3319, 0.0023, 0.5397], ["N", 0.1682, 0.1717, 0.5391], ["N", 0.3358, 0.5076, 0.5402], ["N", 0.5083, 0.8409, 0.5372], ["N", 0.5004, 0.3361, 0.5391], ["N", 0.6672, 0.6668, 0.5383], ["N", 0.8378, 0.0061, 0.5387], ["N", 0.6656, 0.1641, 0.5396], ["N", 0.8345, 0.5015, 0.5371], ["N", 0.0003, 0.8379, 0.5394], ["N", 0.9983, 0.334, 0.5385], ["Ga", 0.1675, 0.6683, 0.5008], ["Ga", 0.3339, 0.9999, 0.5012], ["Ga", 0.1668, 0.1672, 0.5007], ["Ga", 0.3341, 0.5015, 0.5012], ["Ga", 0.501, 0.8347, 0.5001], ["Ga", 0.4997, 0.3338, 0.5006], ["Ga", 0.6662, 0.6663, 0.5002], ["Ga", 0.8342, 0.0012, 0.5005], ["Ga", 0.6659, 0.1646, 0.5011], ["Ga", 0.8334, 0.4999, 0.4995], ["Ga", 0.0009, 0.8345, 0.5008], ["Ga", 0.9992, 0.3325, 0.5003], ["N", 0.0, 0.5, 0.4879], ["N", 0.1667, 0.8333, 0.4879], ["N", 0.0, 0.0, 0.4879], ["N", 0.1667, 0.3333, 0.4879], ["N", 0.3333, 0.6667, 0.4879], ["N", 0.3333, 0.1667, 0.4879], ["N", 0.5, 0.5, 0.4879], ["N", 0.6667, 0.8333, 0.4879], ["N", 0.5, 0.0, 0.4879], ["N", 0.6667, 0.3333, 0.4879], ["N", 0.8333, 0.6667, 0.4879], ["N", 0.8333, 0.1667, 0.4879], ["Ga", 0.0, 0.5, 0.4495], ["Ga", 0.1667, 0.8333, 0.4495], ["Ga", 0.0, 0.0, 0.4495], ["Ga", 0.1667, 0.3333, 0.4495], ["Ga", 0.3333, 0.6667, 0.4495], ["Ga", 0.3333, 0.1667, 0.4495], ["Ga", 0.5, 0.5, 0.4495], ["Ga", 0.6667, 0.8333, 0.4495], ["Ga", 0.5, 0.0, 0.4495], ["Ga", 0.6667, 0.3333, 0.4495], ["Ga", 0.8333, 0.6667, 0.4495], ["Ga", 0.8333, 0.1667, 0.4495], ["N", 0.1667, 0.6667, 0.4369], ["N", 0.3333, 1.0, 0.4369], ["N", 0.1667, 0.1667, 0.4369], ["N", 0.3333, 0.5, 0.4369], ["N", 0.5, 0.8333, 0.4369], ["N", 0.5, 0.3333, 0.4369], ["N", 0.6667, 0.6667, 0.4369], ["N", 0.8333, 1.0, 0.4369], ["N", 0.6667, 0.1667, 0.4369], ["N", 0.8333, 0.5, 0.4369], ["N", 0.0, 0.8333, 0.4369], ["N", 1.0, 0.3333, 0.4369], ["Ga", 0.1667, 0.6667, 0.3984], ["Ga", 0.3333, 1.0, 0.3984], ["Ga", 0.1667, 0.1667, 0.3984], ["Ga", 0.3333, 0.5, 0.3984], ["Ga", 0.5, 0.8333, 0.3984], ["Ga", 0.5, 0.3333, 0.3984], ["Ga", 0.6667, 0.6667, 0.3984], ["Ga", 0.8333, 1.0, 0.3984], ["Ga", 0.6667, 0.1667, 0.3984], ["Ga", 0.8333, 0.5, 0.3984], ["Ga", 0.0, 0.8333, 0.3984], ["Ga", 1.0, 0.3333, 0.3984], ["N", 0.0, 0.5, 0.3858], ["N", 0.1667, 0.8333, 0.3858], ["N", 0.0, 0.0, 0.3858], ["N", 0.1667, 0.3333, 0.3858], ["N", 0.3333, 0.6667, 0.3858], ["N", 0.3333, 0.1667, 0.3858], ["N", 0.5, 0.5, 0.3858], ["N", 0.6667, 0.8333, 0.3858], ["N", 0.5, 0.0, 0.3858], ["N", 0.6667, 0.3333, 0.3858], ["N", 0.8333, 0.6667, 0.3858], ["N", 0.8333, 0.1667, 0.3858], ["Ga", 0.0, 0.5, 0.3473], ["Ga", 0.1667, 0.8333, 0.3473], ["Ga", 0.0, 0.0, 0.3473], ["Ga", 0.1667, 0.3333, 0.3473], ["Ga", 0.3333, 0.6667, 0.3473], ["Ga", 0.3333, 0.1667, 0.3473], ["Ga", 0.5, 0.5, 0.3473], ["Ga", 0.6667, 0.8333, 0.3473], ["Ga", 0.5, 0.0, 0.3473], ["Ga", 0.6667, 0.3333, 0.3473], ["Ga", 0.8333, 0.6667, 0.3473], ["Ga", 0.8333, 0.1667, 0.3473], ["N", 0.1667, 0.6667, 0.3348], ["N", 0.3333, 1.0, 0.3348], ["N", 0.1667, 0.1667, 0.3348], ["N", 0.3333, 0.5, 0.3348], ["N", 0.5, 0.8333, 0.3348], ["N", 0.5, 0.3333, 0.3348], ["N", 0.6667, 0.6667, 0.3348], ["N", 0.8333, 1.0, 0.3348], ["N", 0.6667, 0.1667, 0.3348], ["N", 0.8333, 0.5, 0.3348], ["N", 0.0, 0.8333, 0.3348], ["N", 1.0, 0.3333, 0.3348], ["H", 0.3333, 1.0, 0.3147], ["H", 0.1667, 0.1667, 0.3147], ["H", 0.3333, 0.5, 0.3147], ["H", 0.5, 0.8333, 0.3147], ["H", 0.6667, 0.6667, 0.3147], ["H", 0.6667, 0.1667, 0.3147], ["H", 0.8333, 0.5, 0.3147], ["H", 0.0, 0.8333, 0.3147], ["H", 1.0, 0.3333, 0.3147], ["Ga", 0.996, 0.5001, 0.0016], ["Ga", 0.1662, 0.8377, 0.9995], ["Ga", 0.9969, 0.0038, 0.9986], ["Ga", 0.1655, 0.3345, 0.9992], ["Ga", 0.33, 0.6658, 0.0], ["Ga", 0.3329, 0.1715, 0.0014], ["Ga", 0.5004, 0.5039, 0.0007], ["Ga", 0.6683, 0.8351, 0.0012], ["Ga", 0.4993, 0.9999, 0.9994], ["Ga", 0.6655, 0.3351, 0.9992], ["Ga", 0.8287, 0.6652, 0.0], ["Ga", 0.8329, 0.1685, 0.9995], ["N", 0.1641, 0.6697, 0.0129], ["N", 0.3335, 0.0024, 0.012], ["N", 0.1652, 0.1678, 0.013], ["N", 0.3304, 0.5001, 0.0123], ["N", 0.4972, 0.8328, 0.0121], ["N", 0.5018, 0.337, 0.0129], ["N", 0.6669, 0.6682, 0.0144], ["N", 0.8321, 0.003, 0.0133], ["N", 0.6648, 0.1673, 0.0117], ["N", 0.8303, 0.5004, 0.0131], ["N", 0.9978, 0.8355, 0.011], ["N", 0.9994, 0.3363, 0.0129], ["Ga", 0.1664, 0.6672, 0.051], ["Ga", 0.3335, 0.0001, 0.0507], ["Ga", 0.166, 0.1668, 0.0508], ["Ga", 0.3327, 0.4996, 0.0507], ["Ga", 0.4998, 0.8331, 0.0507], ["Ga", 0.501, 0.3344, 0.051], ["Ga", 0.6669, 0.6668, 0.0515], ["Ga", 0.8337, 0.0006, 0.0509], ["Ga", 0.667, 0.167, 0.0504], ["Ga", 0.8326, 0.5001, 0.0511], ["Ga", 0.9994, 0.834, 0.0501], ["Ga", 0.0002, 0.3334, 0.0509], ["N", 0.0, 0.5, 0.0636], ["N", 0.1667, 0.8333, 0.0636], ["N", 0.0, 0.0, 0.0636], ["N", 0.1667, 0.3333, 0.0636], ["N", 0.3333, 0.6667, 0.0636], ["N", 0.3333, 0.1667, 0.0636], ["N", 0.5, 0.5, 0.0636], ["N", 0.6667, 0.8333, 0.0636], ["N", 0.5, 0.0, 0.0636], ["N", 0.6667, 0.3333, 0.0636], ["N", 0.8333, 0.6667, 0.0636], ["N", 0.8333, 0.1667, 0.0636], ["Ga", 0.0, 0.5, 0.1021], ["Ga", 0.1667, 0.8333, 0.1021], ["Ga", 0.0, 0.0, 0.1021], ["Ga", 0.1667, 0.3333, 0.1021], ["Ga", 0.3333, 0.6667, 0.1021], ["Ga", 0.3333, 0.1667, 0.1021], ["Ga", 0.5, 0.5, 0.1021], ["Ga", 0.6667, 0.8333, 0.1021], ["Ga", 0.5, 0.0, 0.1021], ["Ga", 0.6667, 0.3333, 0.1021], ["Ga", 0.8333, 0.6667, 0.1021], ["Ga", 0.8333, 0.1667, 0.1021], ["N", 0.1667, 0.6667, 0.1147], ["N", 0.3333, 1.0, 0.1147], ["N", 0.1667, 0.1667, 0.1147], ["N", 0.3333, 0.5, 0.1147], ["N", 0.5, 0.8333, 0.1147], ["N", 0.5, 0.3333, 0.1147], ["N", 0.6667, 0.6667, 0.1147], ["N", 0.8333, 1.0, 0.1147], ["N", 0.6667, 0.1667, 0.1147], ["N", 0.8333, 0.5, 0.1147], ["N", 0.0, 0.8333, 0.1147], ["N", 1.0, 0.3333, 0.1147], ["Ga", 0.1667, 0.6667, 0.1532], ["Ga", 0.3333, 1.0, 0.1532], ["Ga", 0.1667, 0.1667, 0.1532], ["Ga", 0.3333, 0.5, 0.1532], ["Ga", 0.5, 0.8333, 0.1532], ["Ga", 0.5, 0.3333, 0.1532], ["Ga", 0.6667, 0.6667, 0.1532], ["Ga", 0.8333, 1.0, 0.1532], ["Ga", 0.6667, 0.1667, 0.1532], ["Ga", 0.8333, 0.5, 0.1532], ["Ga", 0.0, 0.8333, 0.1532], ["Ga", 1.0, 0.3333, 0.1532], ["N", 0.0, 0.5, 0.1658], ["N", 0.1667, 0.8333, 0.1658], ["N", 0.0, 0.0, 0.1658], ["N", 0.1667, 0.3333, 0.1658], ["N", 0.3333, 0.6667, 0.1658], ["N", 0.3333, 0.1667, 0.1658], ["N", 0.5, 0.5, 0.1658], ["N", 0.6667, 0.8333, 0.1658], ["N", 0.5, 0.0, 0.1658], ["N", 0.6667, 0.3333, 0.1658], ["N", 0.8333, 0.6667, 0.1658], ["N", 0.8333, 0.1667, 0.1658], ["Ga", 0.0, 0.5, 0.2042], ["Ga", 0.1667, 0.8333, 0.2042], ["Ga", 0.0, 0.0, 0.2042], ["Ga", 0.1667, 0.3333, 0.2042], ["Ga", 0.3333, 0.6667, 0.2042], ["Ga", 0.3333, 0.1667, 0.2042], ["Ga", 0.5, 0.5, 0.2042], ["Ga", 0.6667, 0.8333, 0.2042], ["Ga", 0.5, 0.0, 0.2042], ["Ga", 0.6667, 0.3333, 0.2042], ["Ga", 0.8333, 0.6667, 0.2042], ["Ga", 0.8333, 0.1667, 0.2042], ["N", 0.1667, 0.6667, 0.2168], ["N", 0.3333, 1.0, 0.2168], ["N", 0.1667, 0.1667, 0.2168], ["N", 0.3333, 0.5, 0.2168], ["N", 0.5, 0.8333, 0.2168], ["N", 0.5, 0.3333, 0.2168], ["N", 0.6667, 0.6667, 0.2168], ["N", 0.8333, 1.0, 0.2168], ["N", 0.6667, 0.1667, 0.2168], ["N", 0.8333, 0.5, 0.2168], ["N", 0.0, 0.8333, 0.2168], ["N", 1.0, 0.3333, 0.2168], ["H", 0.3333, 1.0, 0.2369], ["H", 0.1667, 0.1667, 0.2369], ["H", 0.3333, 0.5, 0.2369], ["H", 0.5, 0.8333, 0.2369], ["H", 0.6667, 0.6667, 0.2369], ["H", 0.6667, 0.1667, 0.2369], ["H", 0.8333, 0.5, 0.2369], ["H", 0.0, 0.8333, 0.2369], ["H", 1.0, 0.3333, 0.2369], ["O", 0.1862, 0.1333, 0.9178], ["Si", 0.1333, 0.4724, 0.5991], ["Si", 0.2791, 0.381, 0.8673], ["O", 0.4979, 0.6794, 0.8879], ["Si", 0.5618, 0.5249, 0.6179], ["O", 0.3172, 0.1724, 0.5879], ["O", 0.4067, 0.8535, 0.9083], ["O", 0.5069, 0.5972, 0.8075], ["O", 0.3313, 0.4861, 0.7149], ["O", 0.4601, 0.4453, 0.7582], ["O", 0.8353, 0.1659, 0.5895], ["Nb", 0.1678, 0.0791, 0.6098], ["O", 0.9834, 0.5245, 0.9647], ["O", 0.0379, 0.4719, 0.8228], ["Si", 0.31, 0.3415, 0.6552], ["Nb", 0.9364, 0.7502, 0.8917], ["Nb", 0.72, 0.3749, 0.7224], ["O", 0.1657, 0.5726, 0.7456], ["O", 0.7038, 0.359, 0.5849], ["O", 0.9572, 0.6594, 0.923], ["O", 0.1773, 0.2169, 0.873], ["O", 0.6872, 0.8429, 0.5844], ["O", 0.0172, 0.0305, 0.5886], ["O", 0.6881, 0.0803, 0.9133], ["O", 0.5158, 0.5392, 0.9656], ["Nb", 0.1017, 0.514, 0.7797], ["O", 0.428, 0.4616, 0.6374], ["O", 0.431, 0.4119, 0.9179], ["O", 0.4456, 0.4353, 0.8666], ["O", 0.0644, 0.4883, 0.6811], ["O", 0.6839, 0.8178, 0.9661], ["O", 0.2686, 0.7877, 0.6263], ["O", 0.4396, 0.239, 0.7215], ["Nb", 0.8762, 0.2796, 0.8381], ["O", 0.7333, 0.1705, 0.8619], ["O", 0.1455, 0.9397, 0.6349], ["O", 0.6657, 0.6813, 0.9235], ["O", 0.2357, 0.4266, 0.8386], ["O", 0.6661, 0.6861, 0.6258], ["O", 0.1151, 0.4768, 0.63], ["Nb", 0.1423, 0.4605, 0.7135], ["O", 0.1427, 0.3154, 0.9635], ["O", 0.5024, 0.9942, 0.9628], ["Nb", 0.4942, 0.4479, 0.7956], ["Nb", 0.5954, 0.2242, 0.6155], ["O", 0.3539, 0.2009, 0.9659], ["O", 0.9933, 0.9421, 0.8945], ["O", 0.1429, 0.8604, 0.5894], ["Si", 0.1362, 0.8069, 0.6197], ["O", 0.8995, 0.4622, 0.7199], ["O", 0.0476, 0.7419, 0.8694], ["O", 0.2838, 0.6559, 0.9645], ["Si", 0.7651, 0.3939, 0.7866], ["O", 0.2107, 0.3918, 0.669], ["O", 0.0416, 0.2898, 0.7217], ["O", 0.6467, 0.503, 0.7153], ["Nb", 0.803, 0.4657, 0.9368], ["O", 0.8416, 0.6367, 0.5849], ["O", 0.9663, 0.373, 0.8694], ["O", 0.7875, 0.6378, 0.9639], ["O", 0.323, 0.2888, 0.807], ["Nb", 0.8157, 0.1441, 0.6253], ["O", 0.2558, 0.6258, 0.8019], ["Nb", 0.1229, 0.2197, 0.8038], ["Si", 0.3701, 0.7684, 0.6064], ["O", 0.6743, 0.4603, 0.7981], ["O", 0.1373, 0.3415, 0.5871], ["O", 0.2871, 0.6088, 0.5927], ["O", 0.1006, 0.3452, 0.78], ["O", 0.0653, 0.0682, 0.7871], ["O", 0.6918, 0.3188, 0.7586], ["O", 0.4559, 0.1425, 0.9169], ["Si", 0.203, 0.5535, 0.8316], ["O", 0.7811, 0.9592, 0.6303], ["O", 0.9942, 0.1825, 0.9206], ["O", 0.6794, 0.4555, 0.9119], ["O", 0.6854, 0.3451, 0.963], ["O", 0.5136, 0.1052, 0.5884], ["O", 0.9963, 0.6625, 0.628], ["Nb", 0.5134, 0.016, 0.9271], ["O", 0.511, 0.5004, 0.5882], ["O", 0.1759, 0.6287, 0.9129], ["O", 0.009, 0.4998, 0.5868], ["O", 0.4642, 0.1922, 0.6434], ["Nb", 0.8533, 0.2164, 0.8942], ["O", 0.1743, 0.834, 0.9624], ["Si", 0.6622, 0.8208, 0.615], ["O", 0.2699, 0.6736, 0.8538], ["Nb", 0.3244, 0.6691, 0.8892], ["O", 0.9233, 0.1102, 0.8785], ["O", 0.9634, 0.1833, 0.8254], ["O", 0.2037, 0.2125, 0.6366], ["Nb", 0.1438, 0.668, 0.9474], ["O", 0.6572, 0.4522, 0.6256], ["Nb", 0.8458, 0.5168, 0.609], ["Si", 0.6603, 0.671, 0.9552], ["O", 0.6484, 0.2424, 0.6945], ["O", 0.3884, 0.8434, 0.5784], ["O", 0.9506, 0.2391, 0.6525], ["Nb", 0.3613, 0.2348, 0.9308], ["O", 0.8672, 0.3594, 0.9189], ["O", 0.6307, 0.0876, 0.633], ["O", 0.7709, 0.2923, 0.8087], ["O", 0.8056, 0.3351, 0.6259], ["Nb", 0.4572, 0.1741, 0.6819], ["Si", 0.0574, 0.1133, 0.8961], ["Nb", 0.5817, 0.5579, 0.8942], ["O", 0.7511, 0.6484, 0.8752], ["Nb", 0.4511, 0.4105, 0.722], ["O", 0.8618, 0.178, 0.9642], ["Si", 0.9999, 0.177, 0.9537], ["Si", 0.0756, 0.3969, 0.6576], ["O", 0.9277, 0.5097, 0.7789], ["O", 0.2458, 0.4706, 0.8886], ["O", 0.5061, 0.7946, 0.6219], ["O", 0.0015, 0.0382, 0.9635], ["O", 0.3805, 0.3109, 0.6807], ["O", 0.3501, 0.001, 0.6873]]}, "structure_after_r2scan": {"lattice_angstrom": [[9.567, 5.524, 0.0], [-9.567, 5.524, 0.0], [0.0, 0.0, 50.869]], "sites_fractional": [["Ga", 0.9988, 0.4987, 0.5493], ["Ga", 0.1657, 0.8357, 0.5535], ["Ga", 0.9999, 0.0026, 0.5514], ["Ga", 0.166, 0.3348, 0.5514], ["Ga", 0.3404, 0.6812, 0.5515], ["Ga", 0.3343, 0.1673, 0.5509], ["Ga", 0.5018, 0.5009, 0.553], ["Ga", 0.669, 0.8335, 0.5495], ["Ga", 0.4944, 0.9962, 0.5545], ["Ga", 0.668, 0.3313, 0.5495], ["Ga", 0.8327, 0.6644, 0.55], ["Ga", 0.8321, 0.1654, 0.5521], ["N", 0.1667, 0.6697, 0.5398], ["N", 0.3309, 0.9988, 0.5396], ["N", 0.1677, 0.1697, 0.539], ["N", 0.3356, 0.5057, 0.5405], ["N", 0.5079, 0.8385, 0.5372], ["N", 0.5002, 0.334, 0.5393], ["N", 0.6666, 0.6637, 0.5387], ["N", 0.8364, 0.0027, 0.5388], ["N", 0.6651, 0.1618, 0.5392], ["N", 0.835, 0.4995, 0.5374], ["N", 0.9997, 0.835, 0.5395], ["N", 0.9978, 0.3315, 0.5385], ["Ga", 0.1673, 0.668, 0.5008], ["Ga", 0.3336, 0.9994, 0.5011], ["Ga", 0.1668, 0.1671, 0.5006], ["Ga", 0.3342, 0.5013, 0.5013], ["Ga", 0.5012, 0.8347, 0.5], ["Ga", 0.4998, 0.3337, 0.5006], ["Ga", 0.6661, 0.6658, 0.5004], ["Ga", 0.8339, 0.0008, 0.5005], ["Ga", 0.666, 0.1645, 0.5009], ["Ga", 0.8335, 0.4999, 0.4996], ["Ga", 0.0006, 0.8339, 0.5008], ["Ga", 0.9992, 0.3323, 0.5003], ["N", 0.0, 0.5, 0.4879], ["N", 0.1667, 0.8333, 0.4879], ["N", 0.0, 0.0, 0.4879], ["N", 0.1667, 0.3333, 0.4879], ["N", 0.3333, 0.6667, 0.4879], ["N", 0.3333, 0.1667, 0.4879], ["N", 0.5, 0.5, 0.4879], ["N", 0.6667, 0.8333, 0.4879], ["N", 0.5, 0.0, 0.4879], ["N", 0.6667, 0.3333, 0.4879], ["N", 0.8333, 0.6667, 0.4879], ["N", 0.8333, 0.1667, 0.4879], ["Ga", 0.0, 0.5, 0.4495], ["Ga", 0.1667, 0.8333, 0.4495], ["Ga", 0.0, 0.0, 0.4495], ["Ga", 0.1667, 0.3333, 0.4495], ["Ga", 0.3333, 0.6667, 0.4495], ["Ga", 0.3333, 0.1667, 0.4495], ["Ga", 0.5, 0.5, 0.4495], ["Ga", 0.6667, 0.8333, 0.4495], ["Ga", 0.5, 0.0, 0.4495], ["Ga", 0.6667, 0.3333, 0.4495], ["Ga", 0.8333, 0.6667, 0.4495], ["Ga", 0.8333, 0.1667, 0.4495], ["N", 0.1667, 0.6667, 0.4369], ["N", 0.3333, 1.0, 0.4369], ["N", 0.1667, 0.1667, 0.4369], ["N", 0.3333, 0.5, 0.4369], ["N", 0.5, 0.8333, 0.4369], ["N", 0.5, 0.3333, 0.4369], ["N", 0.6667, 0.6667, 0.4369], ["N", 0.8333, 1.0, 0.4369], ["N", 0.6667, 0.1667, 0.4369], ["N", 0.8333, 0.5, 0.4369], ["N", 0.0, 0.8333, 0.4369], ["N", 1.0, 0.3333, 0.4369], ["Ga", 0.1667, 0.6667, 0.3984], ["Ga", 0.3333, 1.0, 0.3984], ["Ga", 0.1667, 0.1667, 0.3984], ["Ga", 0.3333, 0.5, 0.3984], ["Ga", 0.5, 0.8333, 0.3984], ["Ga", 0.5, 0.3333, 0.3984], ["Ga", 0.6667, 0.6667, 0.3984], ["Ga", 0.8333, 1.0, 0.3984], ["Ga", 0.6667, 0.1667, 0.3984], ["Ga", 0.8333, 0.5, 0.3984], ["Ga", 0.0, 0.8333, 0.3984], ["Ga", 1.0, 0.3333, 0.3984], ["N", 0.0, 0.5, 0.3858], ["N", 0.1667, 0.8333, 0.3858], ["N", 0.0, 0.0, 0.3858], ["N", 0.1667, 0.3333, 0.3858], ["N", 0.3333, 0.6667, 0.3858], ["N", 0.3333, 0.1667, 0.3858], ["N", 0.5, 0.5, 0.3858], ["N", 0.6667, 0.8333, 0.3858], ["N", 0.5, 0.0, 0.3858], ["N", 0.6667, 0.3333, 0.3858], ["N", 0.8333, 0.6667, 0.3858], ["N", 0.8333, 0.1667, 0.3858], ["Ga", 0.0, 0.5, 0.3473], ["Ga", 0.1667, 0.8333, 0.3473], ["Ga", 0.0, 0.0, 0.3473], ["Ga", 0.1667, 0.3333, 0.3473], ["Ga", 0.3333, 0.6667, 0.3473], ["Ga", 0.3333, 0.1667, 0.3473], ["Ga", 0.5, 0.5, 0.3473], ["Ga", 0.6667, 0.8333, 0.3473], ["Ga", 0.5, 0.0, 0.3473], ["Ga", 0.6667, 0.3333, 0.3473], ["Ga", 0.8333, 0.6667, 0.3473], ["Ga", 0.8333, 0.1667, 0.3473], ["N", 0.1667, 0.6667, 0.3348], ["N", 0.3333, 1.0, 0.3348], ["N", 0.1667, 0.1667, 0.3348], ["N", 0.3333, 0.5, 0.3348], ["N", 0.5, 0.8333, 0.3348], ["N", 0.5, 0.3333, 0.3348], ["N", 0.6667, 0.6667, 0.3348], ["N", 0.8333, 1.0, 0.3348], ["N", 0.6667, 0.1667, 0.3348], ["N", 0.8333, 0.5, 0.3348], ["N", 0.0, 0.8333, 0.3348], ["N", 1.0, 0.3333, 0.3348], ["H", 0.3333, 1.0, 0.3147], ["H", 0.1667, 0.1667, 0.3147], ["H", 0.3333, 0.5, 0.3147], ["H", 0.5, 0.8333, 0.3147], ["H", 0.6667, 0.6667, 0.3147], ["H", 0.6667, 0.1667, 0.3147], ["H", 0.8333, 0.5, 0.3147], ["H", 0.0, 0.8333, 0.3147], ["H", 1.0, 0.3333, 0.3147], ["Ga", 0.9977, 0.4989, 0.0015], ["Ga", 0.1678, 0.8349, 0.9995], ["Ga", 0.998, 0.0, 0.9993], ["Ga", 0.1652, 0.3312, 0.9988], ["Ga", 0.3304, 0.6629, 0.0009], ["Ga", 0.3332, 0.1684, 0.0018], ["Ga", 0.4997, 0.5011, 0.0008], ["Ga", 0.6679, 0.8323, 0.0006], ["Ga", 0.4999, 0.9976, 0.0004], ["Ga", 0.6665, 0.3347, 0.9991], ["Ga", 0.8289, 0.6639, 0.9995], ["Ga", 0.8338, 0.1655, 0.9995], ["N", 0.1648, 0.6675, 0.0131], ["N", 0.3341, 0.9999, 0.0123], ["N", 0.166, 0.1659, 0.013], ["N", 0.3299, 0.4965, 0.0125], ["N", 0.498, 0.8305, 0.0124], ["N", 0.5022, 0.3346, 0.0127], ["N", 0.667, 0.6662, 0.0141], ["N", 0.8319, 0.9994, 0.0132], ["N", 0.6663, 0.1668, 0.0115], ["N", 0.8315, 0.4995, 0.0127], ["N", 0.999, 0.8323, 0.0111], ["N", 0.9999, 0.3341, 0.0127], ["Ga", 0.1663, 0.667, 0.0512], ["Ga", 0.3333, 0.9996, 0.051], ["Ga", 0.1661, 0.1668, 0.051], ["Ga", 0.3324, 0.4988, 0.0508], ["Ga", 0.5001, 0.8327, 0.0509], ["Ga", 0.5011, 0.3342, 0.051], ["Ga", 0.6671, 0.6668, 0.0514], ["Ga", 0.8333, 0.9999, 0.0509], ["Ga", 0.6673, 0.1672, 0.0504], ["Ga", 0.8328, 0.5002, 0.0509], ["Ga", 0.9995, 0.8332, 0.0502], ["Ga", 0.0004, 0.3333, 0.0508], ["N", 0.0, 0.5, 0.0636], ["N", 0.1667, 0.8333, 0.0636], ["N", 0.0, 0.0, 0.0636], ["N", 0.1667, 0.3333, 0.0636], ["N", 0.3333, 0.6667, 0.0636], ["N", 0.3333, 0.1667, 0.0636], ["N", 0.5, 0.5, 0.0636], ["N", 0.6667, 0.8333, 0.0636], ["N", 0.5, 0.0, 0.0636], ["N", 0.6667, 0.3333, 0.0636], ["N", 0.8333, 0.6667, 0.0636], ["N", 0.8333, 0.1667, 0.0636], ["Ga", 0.0, 0.5, 0.1021], ["Ga", 0.1667, 0.8333, 0.1021], ["Ga", 0.0, 0.0, 0.1021], ["Ga", 0.1667, 0.3333, 0.1021], ["Ga", 0.3333, 0.6667, 0.1021], ["Ga", 0.3333, 0.1667, 0.1021], ["Ga", 0.5, 0.5, 0.1021], ["Ga", 0.6667, 0.8333, 0.1021], ["Ga", 0.5, 0.0, 0.1021], ["Ga", 0.6667, 0.3333, 0.1021], ["Ga", 0.8333, 0.6667, 0.1021], ["Ga", 0.8333, 0.1667, 0.1021], ["N", 0.1667, 0.6667, 0.1147], ["N", 0.3333, 1.0, 0.1147], ["N", 0.1667, 0.1667, 0.1147], ["N", 0.3333, 0.5, 0.1147], ["N", 0.5, 0.8333, 0.1147], ["N", 0.5, 0.3333, 0.1147], ["N", 0.6667, 0.6667, 0.1147], ["N", 0.8333, 1.0, 0.1147], ["N", 0.6667, 0.1667, 0.1147], ["N", 0.8333, 0.5, 0.1147], ["N", 0.0, 0.8333, 0.1147], ["N", 1.0, 0.3333, 0.1147], ["Ga", 0.1667, 0.6667, 0.1532], ["Ga", 0.3333, 1.0, 0.1532], ["Ga", 0.1667, 0.1667, 0.1532], ["Ga", 0.3333, 0.5, 0.1532], ["Ga", 0.5, 0.8333, 0.1532], ["Ga", 0.5, 0.3333, 0.1532], ["Ga", 0.6667, 0.6667, 0.1532], ["Ga", 0.8333, 1.0, 0.1532], ["Ga", 0.6667, 0.1667, 0.1532], ["Ga", 0.8333, 0.5, 0.1532], ["Ga", 0.0, 0.8333, 0.1532], ["Ga", 1.0, 0.3333, 0.1532], ["N", 0.0, 0.5, 0.1658], ["N", 0.1667, 0.8333, 0.1658], ["N", 0.0, 0.0, 0.1658], ["N", 0.1667, 0.3333, 0.1658], ["N", 0.3333, 0.6667, 0.1658], ["N", 0.3333, 0.1667, 0.1658], ["N", 0.5, 0.5, 0.1658], ["N", 0.6667, 0.8333, 0.1658], ["N", 0.5, 0.0, 0.1658], ["N", 0.6667, 0.3333, 0.1658], ["N", 0.8333, 0.6667, 0.1658], ["N", 0.8333, 0.1667, 0.1658], ["Ga", 0.0, 0.5, 0.2042], ["Ga", 0.1667, 0.8333, 0.2042], ["Ga", 0.0, 0.0, 0.2042], ["Ga", 0.1667, 0.3333, 0.2042], ["Ga", 0.3333, 0.6667, 0.2042], ["Ga", 0.3333, 0.1667, 0.2042], ["Ga", 0.5, 0.5, 0.2042], ["Ga", 0.6667, 0.8333, 0.2042], ["Ga", 0.5, 0.0, 0.2042], ["Ga", 0.6667, 0.3333, 0.2042], ["Ga", 0.8333, 0.6667, 0.2042], ["Ga", 0.8333, 0.1667, 0.2042], ["N", 0.1667, 0.6667, 0.2168], ["N", 0.3333, 1.0, 0.2168], ["N", 0.1667, 0.1667, 0.2168], ["N", 0.3333, 0.5, 0.2168], ["N", 0.5, 0.8333, 0.2168], ["N", 0.5, 0.3333, 0.2168], ["N", 0.6667, 0.6667, 0.2168], ["N", 0.8333, 1.0, 0.2168], ["N", 0.6667, 0.1667, 0.2168], ["N", 0.8333, 0.5, 0.2168], ["N", 0.0, 0.8333, 0.2168], ["N", 1.0, 0.3333, 0.2168], ["H", 0.3333, 1.0, 0.2369], ["H", 0.1667, 0.1667, 0.2369], ["H", 0.3333, 0.5, 0.2369], ["H", 0.5, 0.8333, 0.2369], ["H", 0.6667, 0.6667, 0.2369], ["H", 0.6667, 0.1667, 0.2369], ["H", 0.8333, 0.5, 0.2369], ["H", 0.0, 0.8333, 0.2369], ["H", 1.0, 0.3333, 0.2369], ["O", 0.1815, 0.1151, 0.9176], ["Si", 0.1301, 0.4645, 0.5999], ["Si", 0.2604, 0.3338, 0.8667], ["O", 0.4603, 0.643, 0.8903], ["Si", 0.557, 0.5126, 0.6186], ["O", 0.3123, 0.1616, 0.5875], ["O", 0.3416, 0.7891, 0.9163], ["O", 0.4751, 0.5204, 0.804], ["O", 0.336, 0.4521, 0.7153], ["O", 0.4074, 0.3422, 0.7582], ["O", 0.8312, 0.1551, 0.5891], ["Nb", 0.1625, 0.0667, 0.6091], ["O", 0.9905, 0.5203, 0.9645], ["O", 0.0008, 0.4012, 0.8229], ["Si", 0.3049, 0.3219, 0.6553], ["Nb", 0.9022, 0.7047, 0.8943], ["Nb", 0.6839, 0.2941, 0.7228], ["O", 0.1407, 0.5087, 0.7463], ["O", 0.7054, 0.3512, 0.5847], ["O", 0.9766, 0.6528, 0.9253], ["O", 0.1592, 0.1684, 0.8718], ["O", 0.6732, 0.8268, 0.5847], ["O", 0.0116, 0.0213, 0.5884], ["O", 0.6596, 0.0229, 0.9131], ["O", 0.5128, 0.5278, 0.9655], ["Nb", 0.0703, 0.4467, 0.7801], ["O", 0.4272, 0.4468, 0.639], ["O", 0.4603, 0.3796, 0.9179], ["O", 0.4282, 0.4024, 0.8671], ["O", 0.0558, 0.4602, 0.6833], ["O", 0.6702, 0.8071, 0.9653], ["O", 0.2644, 0.7801, 0.6264], ["O", 0.4053, 0.1665, 0.7181], ["Nb", 0.8437, 0.2081, 0.8391], ["O", 0.7051, 0.1081, 0.8633], ["O", 0.1377, 0.9298, 0.6354], ["O", 0.6524, 0.6669, 0.923], ["O", 0.2099, 0.3745, 0.8386], ["O", 0.6596, 0.6744, 0.6265], ["O", 0.1108, 0.4658, 0.631], ["Nb", 0.1477, 0.4229, 0.713], ["O", 0.1402, 0.3032, 0.9631], ["O", 0.5017, 0.9798, 0.9637], ["Nb", 0.4566, 0.3641, 0.795], ["Nb", 0.5911, 0.2128, 0.6147], ["O", 0.3541, 0.1832, 0.9659], ["O", 0.9828, 0.9038, 0.8971], ["O", 0.1411, 0.8556, 0.5899], ["Si", 0.1314, 0.7987, 0.6202], ["O", 0.8617, 0.3865, 0.7207], ["O", 0.9999, 0.6844, 0.8707], ["O", 0.282, 0.6421, 0.9654], ["Si", 0.7275, 0.3081, 0.7864], ["O", 0.2091, 0.3775, 0.6694], ["O", 0.0502, 0.2491, 0.7191], ["O", 0.6193, 0.4313, 0.7184], ["Nb", 0.8199, 0.4566, 0.9369], ["O", 0.8388, 0.6286, 0.5854], ["O", 0.9334, 0.3158, 0.8698], ["O", 0.7884, 0.6402, 0.9635], ["O", 0.2896, 0.2171, 0.8101], ["Nb", 0.8125, 0.1332, 0.6249], ["O", 0.2191, 0.565, 0.8029], ["Nb", 0.0913, 0.152, 0.8049], ["Si", 0.3665, 0.7598, 0.6069], ["O", 0.6361, 0.3755, 0.7972], ["O", 0.1336, 0.3345, 0.5873], ["O", 0.2838, 0.5999, 0.5938], ["O", 0.075, 0.2818, 0.7807], ["O", 0.0369, 0.0036, 0.7874], ["O", 0.6536, 0.229, 0.7586], ["O", 0.441, 0.0963, 0.9176], ["Si", 0.1641, 0.4919, 0.8323], ["O", 0.7755, 0.9479, 0.6302], ["O", 0.9838, 0.1555, 0.9207], ["O", 0.7326, 0.4934, 0.909], ["O", 0.6901, 0.3496, 0.9624], ["O", 0.5117, 0.0972, 0.5873], ["O", 0.9922, 0.6532, 0.6283], ["Nb", 0.4889, 0.9642, 0.9285], ["O", 0.5047, 0.4887, 0.5889], ["O", 0.1342, 0.5472, 0.9155], ["O", 0.0076, 0.4936, 0.5872], ["O", 0.4534, 0.1753, 0.6413], ["Nb", 0.8327, 0.17, 0.8964], ["O", 0.1818, 0.8284, 0.9626], ["Si", 0.6545, 0.8086, 0.6155], ["O", 0.2182, 0.6073, 0.8554], ["Nb", 0.274, 0.6048, 0.891], ["O", 0.9041, 0.0647, 0.8802], ["O", 0.9338, 0.1128, 0.8266], ["O", 0.1971, 0.2013, 0.6356], ["Nb", 0.1557, 0.666, 0.9463], ["O", 0.654, 0.4412, 0.6256], ["Nb", 0.8424, 0.5068, 0.6092], ["Si", 0.6547, 0.6618, 0.9549], ["O", 0.6179, 0.1754, 0.6924], ["O", 0.3877, 0.835, 0.5788], ["O", 0.9485, 0.2242, 0.652], ["Nb", 0.3584, 0.202, 0.9307], ["O", 0.842, 0.3182, 0.9194], ["O", 0.6256, 0.0759, 0.6319], ["O", 0.7358, 0.2106, 0.8092], ["O", 0.802, 0.3232, 0.6257], ["Nb", 0.4334, 0.124, 0.6792], ["Si", 0.0437, 0.0744, 0.8966], ["Nb", 0.5662, 0.5451, 0.8935], ["O", 0.7229, 0.6433, 0.8732], ["Nb", 0.4245, 0.3435, 0.7216], ["O", 0.8603, 0.1666, 0.9642], ["Si", 0.9977, 0.1634, 0.9539], ["Si", 0.0715, 0.3812, 0.6582], ["O", 0.8889, 0.4247, 0.7784], ["O", 0.2199, 0.414, 0.889], ["O", 0.5, 0.7838, 0.6232], ["O", 0.9998, 0.0254, 0.964], ["O", 0.363, 0.2722, 0.6801], ["O", 0.3262, 0.9486, 0.6797]]}, "definitions": "The barrier for holes is the channel's valence edge less the insulator's, and that for electrons is the insulator's conduction edge less the channel's. By our own rule, the glass's valence edge passes over one filled level for every 20 anions, which in oxides usually puts it 0.2 to 0.7 eV under the highest, and with nitrogen can put it further. Its conduction edge passes over up to as many empty levels that are spread over fewer than ten atoms.", "run_times": ["r²SCAN and HSE06 on the channel's crystal (4 atoms): 11 s on 16 vCPUs (Intel Xeon).", "melt, quench and vibrations of the glass with PET-MAD, 6 runs (99 atoms): 994 to 1,351 s each on 4 vCPUs (Intel Xeon).", "r²SCAN relaxation of the glass in the DFT code, 6 runs (99 atoms): 236 to 1,451 s each on 16 vCPUs (AMD EPYC, Intel Xeon).", "levels of the glass in the DFT code, once with HSE06 and twice with dielectric-dependent PBE0, 6 runs (99 atoms): 234 to 504 s each on 16 vCPUs (AMD EPYC, Intel Xeon).", "melt and quench of the insulator on the channel with PET-MAD, 10 runs (286 atoms): 634 to 1,940 s each on 16 vCPUs (AMD EPYC, Intel Xeon).", "r²SCAN relaxation of the stack in the DFT code, 10 runs (376 atoms): 416 to 824 s each on 16 vCPUs (AMD EPYC, Intel Xeon)."]}